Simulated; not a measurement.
{"formula": "Gd3Pd6Sb5", "space_group": "Pmmn", "property": "relaxed structure and formation energy", "method": {"name": "r²SCAN", "program": "dft", "known_error": "On compounds other than oxides and halides in our tests, it missed measured formation enthalpies by 0.06 eV per atom and volumes by 1.6% on average. Its competing phases and elements may have used any of our builds. Put on one zero, their energies agreed within 0.13 meV per atom in nine of ten, but about one magnetic run in fifty ended in another state."}, "notes": ["A learned potential took the relaxation's first steps, and DFT finished it. No distortion of lower symmetry was looked for, except any that an order of spins or orbitals brings, so the crystal may be unstable against one.", "The values with spin–orbit coupling rest on a further run, with no atom moved and the spins started along c. All the others leave it out.", "The hull is built from a list of measured and predicted phases of these elements, in the same method. Most of those were relaxed by a learned potential and then loosely by DFT, which in a few left the potential's cell as it was.", "In our tests the cohesive energies of 22 transition metals missed by 0.4 eV per atom on average, and a compound carries its elements' errors in proportion.", "The states at the Fermi level are averaged over about 0.1 eV.", "A label such as Gd1 counts that element's sites, in the structure's order.", "Our list of phases has no other structure of this formula, so none was compared.", "r²SCAN can choose the wrong magnetic order in a metal."], "caution": "Some of these results are doubtful; see the notes after them.", "values": {"formation_energy_eV_per_atom": -0.891, "energy_above_hull_meV_per_atom": 37, "cohesive_energy_eV_per_atom": 4.42, "band_gap_eV": 0.0, "states_at_fermi_level_per_eV_per_atom": 0.4, "unenhanced_sommerfeld_coefficient_mJ_per_K2_per_mol_of_atoms": 0.95, "density_g_per_cm3": 9.63, "volume_Å3_per_atom": 21.18, "magnetic_order": "ferrimagnetic", "kind_of_order_is_decided_in_this_method": false, "net_moment_μB_per_formula_unit": 7.16, "formation_energy_with_spin_orbit_eV_per_atom": -0.885, "band_gap_with_spin_orbit_eV": 0.0, "states_at_fermi_level_with_spin_orbit_per_eV_per_atom": 0.41, "dimensions_of_bonding": 3, "is_polar": false, "nearest_neighbours_Å": {"Pd–Sb": 2.59, "Gd–Pd": 3.25, "Gd–Sb": 3.26}, "neighbours": {"Gd1": "6 Sb (4 at 3.26 and 2 at 3.30 Å) and 10 Pd at 3.37 to 3.64 Å", "Gd2": "8 Pd at 3.25 to 3.68 Å and 6 Sb (2 at 3.26, 2 at 3.28 and 2 at 3.29 Å) [2 more Sb at 3.85 to 3.90 Å]", "Pd1 and Pd3": "4 Sb at 2.67 to 2.71 Å, 4 Pd at 3.07 to 3.24 Å and 4 Gd at 3.25 to 3.48 Å", "Pd2": "4 Sb at 2.77 Å, 2 Pd at 2.78 Å and 4 Gd (2 at 3.26 and 2 at 3.64 Å)", "Pd4": "4 Sb (1 at 2.59, 2 at 2.67 and 1 at 2.69 Å), 1 Pd at 2.78 Å and 5 Gd (2 at 3.27, 2 at 3.58 and 1 at 3.68 Å) [2 more Pd at 3.60 Å]", "Sb1": "4 Pd (2 at 2.70 and 2 at 2.71 Å) and 4 Gd at 3.29 Å", "Sb2": "5 Pd (2 at 2.67, 1 at 2.69 and 2 at 2.77 Å) and 3 Gd (2 at 3.28 and 1 at 3.30 Å) [1 more Gd at 3.85 Å]", "Sb3": "5 Pd at 2.59 to 2.69 Å and 4 Gd at 3.26 Å [1 more Gd at 3.90 Å]"}, "shortest_distances_of_other_pairs_Å": {"Sb–Sb": 3.38}, "lowest_mixture_of_other_formulas": [{"formula": "GdPdSb", "space_group": "F-43m", "share_of_atoms": 0.643, "formation_energy_eV_per_atom": -1.199, "structure_is_by_analogy": true}, {"formula": "Pd2Sb", "space_group": "Cmc2_1", "share_of_atoms": 0.214, "formation_energy_eV_per_atom": -0.446, "structure_is_from": "the Materials Project"}, {"formula": "PdSb", "space_group": "P6_3/mmc", "share_of_atoms": 0.143, "formation_energy_eV_per_atom": -0.429, "structure_is_from": "the Materials Project"}], "energy_above_that_mixture_meV_per_atom": 37}, "structure": {"origin_choice": 2, "cell": {"a": 4.399, "b": 13.285, "c": 10.15}, "sites": [["Gd", "2a", 0.25, 0.25, 0.2453], ["Gd", "4e", 0.25, 0.5738, 0.2451], ["Pd", "2b", 0.25, 0.75, 0.0205], ["Pd", "2b", 0.25, 0.75, 0.4684], ["Pd", "4e", 0.25, 0.089, 0.9894], ["Pd", "4e", 0.25, 0.5693, 0.6074], ["Sb", "2a", 0.25, 0.25, 0.825], ["Sb", "4e", 0.25, 0.1228, 0.5243], ["Sb", "4e", 0.25, 0.5886, 0.8614]], "relaxed_in": "r²SCAN", "before_relaxation": {"source": "a calculated one from the Open Quantum Materials Database", "space_group": "Pmmn", "origin_choice": 2, "cell": {"a": 4.424, "b": 13.352, "c": 10.031}, "sites": [["Gd", "2a", 0.25, 0.25, 0.2436], ["Gd", "4e", 0.25, 0.5707, 0.2443], ["Pd", "2b", 0.25, 0.75, 0.0243], ["Pd", "2b", 0.25, 0.75, 0.4586], ["Pd", "4e", 0.25, 0.0917, 0.9867], ["Pd", "4e", 0.25, 0.5693, 0.6042], ["Sb", "2a", 0.25, 0.25, 0.8155], ["Sb", "4e", 0.25, 0.1236, 0.5258], ["Sb", "4e", 0.25, 0.5891, 0.8621]]}}, "notes_on_the_results": {"notes": ["The formation energy is relative to ferromagnetic hcp Gd, fcc Pd (ferromagnetic in r²SCAN, unlike the real metal; the moments lower that metal by about 10 meV per Pd atom) and rhombohedral Sb.", "The magnetic order is undecided, since the lowest states are too close to rank with confidence."]}, "run_times": {"relaxation_and_ground_state": ["The learned potential PET-OMat, first guess at the structure, which DFT may not use (28 atoms): 9 s on 4 vCPUs (Intel Xeon).", "r²SCAN single point (28 atoms, 16 k-points, spin-polarised): 50 s on 4 vCPUs (Intel Xeon).", "r²SCAN single point, 26 runs (spin-polarised): from 25 s (28 atoms, 84 k-points, light settings) to 3.5 min (56 atoms, 54 k-points, light settings) on 16 vCPUs, summing to 35 min.", "r²SCAN relaxation (28 atoms, 72 k-points, spin-polarised, 6 steps): 3.0 min on 16 vCPUs (Intel Xeon).", "r²SCAN single point with band energies (28 atoms, 162 k-points, bands at 102 k-points, spin-polarised): 4.5 min on 16 vCPUs (Intel Xeon).", "r²SCAN single point with density of states (28 atoms, 63 k-points, 504-point k-mesh for the density of states, spin-polarised): 3.9 min on 16 vCPUs (Intel Xeon).", "r²SCAN+SOC single point with density of states (28 atoms, 63 k-points, 504-point k-mesh for the density of states): 7.3 min on 16 vCPUs (AMD EPYC).", "Together these used 14 vCPU-hours."]}}